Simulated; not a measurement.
{"material": "Ruddlesden–Popper Sr₃Ti₂O₇, as a (001) film at +2% biaxial strain", "wanted": "its permittivity, soft modes and gap, as a capacitor's dielectric", "series": ["Ruddlesden–Popper Srₙ₊₁TiₙO₃ₙ₊₁, as a (001) film at +2% biaxial strain: n changes", "Ruddlesden–Popper Sr₃Ti₂O₇, as a (001) film under biaxial strain: the strain changes", "Ruddlesden–Popper A₃Ti₂O₇, as a (001) film at +2% biaxial strain: A changes", "Ruddlesden–Popper Sr₃M₂O₇, as a (001) film at +2% biaxial strain: M changes"], "method": "Plane-wave PAW DFT in VASP 6.6.1 (a patched build, r10), at 0 K and without spin, in a neutral periodic cell, Sr₆Ti₄O₁₄. It has a cutoff of 600 eV, mostly the GW potentials, a correction for Pulay stress, and 16 k-points, moved a quarter of a step off Γ. The learned potential PET-MAD searched for distortions from 33 shaken starts, and PBEsol relaxed its lowest minimum. Each functional relaxed the atoms and the lattice itself, and went on downhill wherever a vibration at Γ was unstable, alone or with a strain, whose stiffness was taken from the learned potential. So only distortions with this cell's period were tried. The film is a bulk cell with no surfaces, which can stretch and shear out of its plane. Its strain is counted from the stress-free cell's lattice in the same functional, made tetragonal at its own volume, and is positive in tension. Force constants are by central differences: along all 69 directions in PBEsol, and along the soft and polar ones (16 in r²SCAN+rVV10 and 15 in the LDA) in the others, with PBEsol's between the rest. Optical permittivities and Born charges are by perturbation theory, which VASP doesn't have for meta-GGAs. So each permittivity that is labelled r²SCAN+rVV10 has that functional's structure and forces, but PBEsol's optical part and Born charges on that structure. For fields of 1 MV/cm, the atoms are relaxed at fixed strain under the field's forces on their zero-field Born charges, with the symmetry that the field leaves. Gaps are on a finer mesh through Γ. A hybrid's is for the r²SCAN+rVV10 structure, as PBEsol's gap there plus the hybrid's change from it on a coarse mesh. The dielectric-dependent hybrid is PBE0 with its share of exact exchange set to 1 over PBEsol's mean optical permittivity there.", "definitions": "Permittivities are relative and at fixed strain, for one domain with classical ions at 0 K, and have no part from moving walls, hopping defects or carriers. a, b and c are the conventional axes of the ideal Ruddlesden–Popper structure, as this cell deforms them. Where it shears them, values along a, b and c are along the three perpendicular directions that lie nearest to them. A mean is a third of the trace. A numerical range is for every force constant being 0.1 eV/Å² stiffer or softer, and a permittivity is given as over a value where a direction that carries a dipole is too flat to resolve. The permittivity between two fields is the change in electric displacement over the change in field, each applied to the relaxed cell. An axis's soft mode is the lowest transverse vibration that gives at least a tenth of the ions' permittivity along it, or else the one that gives most. Where several give about a tenth, a slight change in the forces can change which that is. Even with no strain, a film's plane can split equal vibrations, and so their share. A negative frequency is an imaginary one. A polar distortion is one that allows a polarisation which the ions on their ideal sites wouldn't, and may be only a dopant's off-centring. Shifts are from the nearest ideal sites, less the anions' mean shift. Their polarisation has no part from the electrons, and includes that of the atoms that move around a dopant or vacancy, which isn't ferroelectricity. Space groups hold within 0.012 Å, and coordinations are Hoppe's effective ones. A cell's framework is the bonds of the cations on Ti's sites, up to 1.3 times each one's mean length. The cell counts as its phase while it keeps most of the ideal framework's bonds, gains few others, and keeps roughly its shape, so it may be tilted, distorted, or rebuilt around a dopant.", "known_errors": ["Against measurements, where the first method is judged by marks that were set beforehand. In these checks alone, a cell with any polar distortion counts as having a 1/ε of 0, since none of the measured crystals is ferroelectric.", "1/ε of titanates and KTaO₃ at room temperature, in r²SCAN+rVV10, PBEsol and the LDA: 5 values are off by a mean 46%, 61% and 32%, or with signs −43%, −61% and −12% (mark 20%). That misses. Scored again afterwards, with each polar cell's own permittivity: 5 values are off by a mean 36%, 42% and 32%, or with signs −33%, −41% and −12%.", "1/ε of rutile, titanates and BaZrO₃ under 50 K, in r²SCAN+rVV10, PBEsol and the LDA: 6 values are off by a mean 32%, 49% and 31%, or with signs −27%, −49% and −2.7% (mark 20%). That misses.", "1/ε between undoped oxides or their axes, in r²SCAN+rVV10, PBEsol and the LDA: 20 changes are off by 23%, 24% and 26% of their mean size (mark 50%); the sign is right in 20, 20 and 20 of 20 (mark 80%). That passes. Scored again afterwards, with each polar cell's own permittivity: 20 changes are off by 24%, 26% and 26% of their mean size; the sign is right in 20, 19 and 20 of 20.", "Whether a crystal, alloy or strained film is ferroelectric when cold, in r²SCAN+rVV10, PBEsol and the LDA: it's right in 17, 15 and 17 of 19 (mark 80%). That passes.", "Anatase's soft mode under strain, with no measurement on strained rutile, in r²SCAN+rVV10, PBEsol and the LDA: 3 changes are off by 113%, 121% and 62% of their mean size (mark 50%); the sign is right in 3, 3 and 3 of 3 (mark 100%). That misses.", "SrTiO₃'s permittivity between ±1 MV/cm at room temperature, from a fit that is probably extrapolated, and which of two directions in rutile a field lowers more, in r²SCAN+rVV10, PBEsol and the LDA: 1 value is off by 39%, 54% and 17%, or with signs 39%, 54% and 17% (mark 30%); the sign is right in 1, 1 and 1 of 1 (mark 100%). That misses.", "Undoped oxides' soft modes at room temperature, in r²SCAN+rVV10, PBEsol and the LDA: 11 values are off by a mean 17%, 27% and 15%, or with signs −14%, −27% and −9% (mark 15%). That misses.", "Lattice constants from rutile to RuO₂, IrO₂ and SnO₂, in r²SCAN+rVV10, PBEsol and the LDA: 6 changes are off by 10%, 17% and 16% of their mean size (mark 20%); the sign is right in 6, 6 and 6 of 6 (mark 100%). That passes.", "Undoped oxides' lattice constants at room temperature, in r²SCAN+rVV10, PBEsol and the LDA: 12 values are off by a mean 0.2%, 0.3% and 1.2%, or with signs −0.2%, −0.3% and −1.2% (mark 0.5%). That passes.", "Undoped oxides' optical permittivity, which for the first method is PBEsol's on its structure, in r²SCAN+rVV10, PBEsol and the LDA: 7 values are off by a mean 15%, 16% and 15%, or with signs 15%, 16% and 15% (mark 10%). That misses.", "Undoped oxides' gaps, mostly optical ones, in HSE06, the dielectric-dependent hybrid, r²SCAN+rVV10, PBEsol and the LDA: 18 values are off by a mean 8%, 6%, 29%, 42% and 40%, or with signs −2.6%, 3.0%, −29%, −42% and −40% (mark 10%); 11 changes are off by 38%, 20%, 38%, 48% and 43% of their mean size (mark 50%); the sign is right in 10, 11, 10, 9 and 10 of 11 (mark 80%). That passes.", "A ferroelectric cell's permittivity is that of one frozen domain. So a dopant or strain that makes it more polar can lower it here, and yet raise it at room temperature, by bringing the Curie point nearer. No such permittivity has a check against measurements.", "A finer k-mesh moved a soft mode's force constant by up to 0.1 eV/Å² in rutile, anatase and SrTiO₃, which is about 3% of a permittivity of 100, and 30% of one of 1,000. Equivalent axes can differ by as much. Four cases were repeated whole on finer meshes, which moved their gaps by under 1%.", "In the first 63 repeats in Quantum ESPRESSO, with other potentials, PBEsol's 1/ε differed by a median 3%. Soft crystals differed more: KTaO₃'s permittivity was about 330 here and 2,500 there, and BaO's 109 and 75.", "The learned potential slightly favours polar forms. Of the first 135 cells that were searched again from another seed, two ended lower, by 1 and 4 meV per formula unit. "], "doubts": ["Some of these results are doubtful; see the notes after them."], "static_permittivity_normal_to_the_film": {"r²SCAN+rVV10": 23.6, "PBEsol": 24.3, "LDA": 22.9}, "static_permittivity_along_a_b_c": {"r²SCAN+rVV10": [135, 135, 23.6], "PBEsol": [95.4, 95.4, 24.3], "LDA": [143, 143, 22.9]}, "mean_static_permittivity": {"r²SCAN+rVV10": 97.8, "PBEsol": 71.7, "LDA": 103}, "principal_static_permittivities": {"r²SCAN+rVV10": [23.6, 91.1, 179], "PBEsol": [24.3, 73.3, 117], "LDA": [22.9, 120, 166]}, "optical_permittivity_along_a_b_c": {"PBEsol on the r²SCAN+rVV10 structure": [5.32, 5.32, 5.24], "PBEsol": [5.27, 5.27, 5.21], "LDA": [5.38, 5.38, 5.27]}, "normal to the film": {"static_permittivity's_numerical_range": {"r²SCAN+rVV10": [23.4, 23.8], "PBEsol": [24.0, 24.5], "LDA": [22.7, 23.1]}, "permittivity_between_fields_of_±1_MV_per_cm": {"r²SCAN+rVV10": 23.6, "PBEsol": 24.3, "LDA": 22.9}, "polarisation_gained_in_each_field_uC_per_cm2": {"r²SCAN+rVV10": [2.0, 2.0], "PBEsol": [2.07, 2.07], "LDA": [1.94, 1.94]}, "energy_stored_in_each_field_J_per_cm3": {"r²SCAN+rVV10": [1.0, 1.0], "PBEsol": [1.03, 1.03], "LDA": [0.97, 0.97]}}, "soft_mode_along_a_b_c_per_cm": {"r²SCAN+rVV10": [85, 85, 198], "PBEsol": [89, 89, 191], "LDA": [89, 89, 201]}, "its_share_of_the_ions'_permittivity": {"r²SCAN+rVV10": [0.42, 0.42, 0.27], "PBEsol": [0.11, 0.11, 0.29], "LDA": [0.25, 0.25, 0.27]}, "the_cell's_lowest_and_highest_optical_vibration_per_cm": {"PBEsol": [61, 781]}, "gap_eV": {"r²SCAN+rVV10": 2.42, "PBEsol": 2.11, "LDA": 2.0, "HSE06": 3.55, "dielectric-dependent hybrid": 3.74}, "dielectric-dependent_hybrid's_share_of_exact_exchange": 0.189, "space_group": {"r²SCAN+rVV10": "Fmm2, with a polar distortion", "PBEsol": "Cmc2_1, with a polar distortion", "LDA": "Cmc2_1, with a polar distortion"}, "a_b_c_A": {"r²SCAN+rVV10": [3.968, 3.968, 20.032], "PBEsol": [3.964, 3.964, 19.939], "LDA": [3.927, 3.927, 19.753]}, "angles_deg": {"r²SCAN+rVV10": [90.0, 90.0, 90.0], "PBEsol": [90.0, 90.0, 90.0], "LDA": [90.0, 90.0, 90.0]}, "volume_per_formula_unit_A3": {"r²SCAN+rVV10": 157.73, "PBEsol": 156.66, "LDA": 152.28}, "mean_polar_shift_of_Ti_along_a_b_c_A": {"r²SCAN+rVV10": [-0.071, 0.071, 0.0], "PBEsol": [-0.085, 0.085, 0.0], "LDA": [-0.062, 0.062, 0.0]}, "polarisation_of_the_ions'_shifts_by_formal_charges_uC_per_cm2": {"r²SCAN+rVV10": 12.8, "PBEsol": 15.8, "LDA": 12.0}, "mean_angle_at_the_anions_that_join_octahedra_deg": {"r²SCAN+rVV10": 175.6, "PBEsol": 173.6, "LDA": 174.3}, "as_a_film": {"normal_along_a_b_c": [0.0, 0.0, 1.0], "mean_stress_in_the_plane_GPa": {"r²SCAN+rVV10": 5.0, "PBEsol": 4.3, "LDA": 5.3}, "energy_over_the_stress-free_cell_meV_per_formula_unit": {"r²SCAN+rVV10": 109.4, "PBEsol": 97.3, "LDA": 113.3}}, "what_explains_them_in_r²SCAN+rVV10": {"by_element": {"Sr": {"mean_bond_A": 2.701, "shortest_bond_A": 2.457, "coordination": 9.5, "largest_shift_A": 0.09, "mean_PBEsol_born_charge_along_a_b_c_e": [2.44, 2.44, 2.69]}, "Ti": {"mean_bond_A": 1.96, "shortest_bond_A": 1.912, "coordination": 5.8, "largest_shift_A": 0.11, "mean_PBEsol_born_charge_along_a_b_c_e": [6.5, 6.5, 5.93]}, "O": {"largest_shift_A": 0.05, "mean_PBEsol_born_charge_along_a_b_c_e": [-2.9, -2.9, -2.85]}}, "framework's_bonds": {"ideal": 24, "lost": 0, "new": 0}, "valence_edge": {"over_the_mean_potential_at_the_oxygen_cores_eV": 122.05, "elements'_shares": {"O": 0.98}}, "conduction_edge": {"over_the_mean_potential_at_the_oxygen_cores_eV": 124.47, "elements'_shares": {"Ti": 0.91, "O": 0.06}}}, "changes": {"from": "Ruddlesden–Popper Sr₃Ti₂O₇, as a (001) film at 0% biaxial strain", "1000 over the static permittivity normal to the film": {"r²SCAN+rVV10": 6.6, "PBEsol": 7.2, "LDA": 6.6, "methods_agree_on_the_sign": "yes"}, "1000 over the mean static permittivity": {"r²SCAN+rVV10": 0.3, "PBEsol": 6.8, "LDA": -1.4, "methods_agree_on_the_sign": "no"}, "the permittivity between fields of ±1 MV/cm normal to the film": {"r²SCAN+rVV10": -4.3, "PBEsol": -5.2, "LDA": -4.1, "methods_agree_on_the_sign": "yes"}, "the gap, in eV": {"r²SCAN+rVV10": 0.07, "PBEsol": 0.19, "LDA": 0.09, "HSE06": 0.08, "dielectric-dependent hybrid": 0.13, "methods_agree_on_the_sign": "yes"}}, "r²SCAN+rVV10_structure": {"cell_A": [[3.968, 3.968, 0.0], [3.968, -3.968, 0.0], [-1.984, -1.984, -10.016]], "fractional_positions": {"Sr": "0.1835 0.4940 0.3671; 0.0000 0.4905 0.0000; 0.6835 0.9940 0.3671; 0.3165 0.9940 0.6329; 0.5000 0.9905 0.0000; 0.8165 0.4940 0.6329", "Ti": "0.4023 0.4884 0.8046; 0.0977 0.9884 0.1954; 0.9023 0.9884 0.8046; 0.5977 0.4884 0.1954", "O": "0.1561 0.2546 0.8078; 0.1517 0.7546 0.8078; 0.3061 0.5082 0.6122; 0.3483 0.2546 0.1922; 0.6517 0.2546 0.8078; 0.1939 0.0082 0.3878; 0.8061 0.0082 0.6122; 0.0000 0.0099 0.0000; 0.3439 0.7546 0.1922; 0.6561 0.7546 0.8078; 0.8483 0.7546 0.1922; 0.8439 0.2546 0.1922; 0.6939 0.5082 0.3878; 0.5000 0.5099 0.0000"}}, "notes_on_the_results": {"doubts": ["The functionals end in different space groups, which adds to their differences.", "In r²SCAN+rVV10, PBEsol and the LDA the cell is polar, so its permittivity may be a frozen ferroelectric's, and far from that at room temperature."]}, "run_times": ["a search with the learned potential PET-MAD, 2 runs (24 atoms): 75 to 136 s each on 16 vCPUs (AMD EPYC).", "PBEsol relaxation in VASP, 4 runs (24 atoms): 230 to 617 s each on 16 vCPUs (AMD EPYC, Intel Xeon).", "PBEsol forces on displaced atoms in VASP, 6 runs (24 atoms): 955 to 1,239 s each on 16 vCPUs (AMD EPYC).", "r²SCAN+rVV10 relaxation in VASP, 3 runs (24 atoms): 973 to 1,314 s each on 16 vCPUs (AMD EPYC).", "PBEsol permittivity and Born charges by perturbation theory in VASP, 3 runs (24 atoms): 985 to 2,142 s each on 16 vCPUs (AMD EPYC, Intel Xeon).", "r²SCAN+rVV10 forces on displaced atoms in VASP, 6 runs (24 atoms): 878 to 2,254 s each on 16 vCPUs (AMD EPYC, Intel Xeon).", "r²SCAN+rVV10 relaxation under constant forces in VASP (24 atoms): 738 s on 16 vCPUs (Intel Xeon).", "r²SCAN+rVV10 levels on a fine mesh in VASP (24 atoms): 235 s on 16 vCPUs (Intel Xeon).", "PBEsol relaxation under constant forces in VASP (24 atoms): 268 s on 16 vCPUs (AMD EPYC).", "PBEsol levels on a fine mesh in VASP, 3 runs (24 atoms): 145 to 219 s each on 16 vCPUs (AMD EPYC, Intel Xeon).", "LDA relaxation in VASP, 2 runs (24 atoms): 263 to 305 s each on 16 vCPUs (AMD EPYC, Intel Xeon).", "LDA forces on displaced atoms in VASP, 3 runs (24 atoms): 599 to 796 s each on 16 vCPUs (AMD EPYC).", "LDA permittivity and Born charges by perturbation theory in VASP (24 atoms): 1,075 s on 16 vCPUs (AMD EPYC).", "LDA relaxation under constant forces in VASP (24 atoms): 183 s on 16 vCPUs (Intel Xeon).", "LDA levels on a fine mesh in VASP (24 atoms): 194 s on 16 vCPUs (AMD EPYC).", "HSE06 single point in VASP, 2 runs (24 atoms): 439 to 593 s each on 32 vCPUs (AMD EPYC, Intel Xeon).", "dielectric-dependent hybrid single point in VASP (24 atoms): 604 s on 32 vCPUs (AMD EPYC)."]}